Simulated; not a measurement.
{"formula": "ZnMnSn2O6", "space_group": "R3", "property": "altermagnetism and spin splitting", "method": {"name": "r²SCAN+U (U = 1.7 eV on Mn)", "program": "dft", "known_error": "Its classing of a given order agreed with a second analysis for all 137 antiferromagnets in our tests, so it is as sure as the calculated order and structure."}, "notes": ["These values belong to the calculated collinear order, which may well not be the real one, and another order would have others.", "The values leave out spin–orbit coupling.", "The remaining notes are on the crystal's structure and ground state.", "In our tests on oxides of divalent Mn or Ni, the gap in r²SCAN with a U was mostly too narrow, by up to 1.8 eV.", "r²SCAN+U can choose the wrong magnetic order, or give one to a crystal that really has none."], "values": {"is_altermagnet": false, "largest_spin_moment_within_a_sphere_μB": 4.2}, "structure": {"cell": {"a": 5.34, "c": 14.278}, "sites": [["Zn", "3a", 0, 0, 0], ["Mn", "3a", 0, 0, 0.2718], ["Sn", "3a", 0, 0, 0.4848], ["Sn", "3a", 0, 0, 0.786], ["O", "9b", 0.0058, 0.6978, 0.3885], ["O", "9b", 0.0453, 0.3595, 0.5493]], "relaxed_in": "r²SCAN+U (U = 1.7 eV on Mn)", "starting_structure": "a calculated one, made by putting other elements into a structure from the Materials Project or the Crystallography Open Database and relaxing it with the learned potential PET-OMat"}, "ground_state": {"method": "r²SCAN+U", "program": "dft", "energy_above_hull_meV_per_atom": 33, "magnetic_order": "antiferromagnetic"}, "notes_on_the_results": {"notes": ["In the calculated order, spins are opposed in 2/3 of the Mn–Mn pairs at 5.34 Å and in 2/3 at 5.67 Å. The real crystal's pattern can be another.", "It isn't an altermagnet, since a translation takes one spin's atoms to the other's, which makes the two spins' bands the same at every k-point. None of the orders that were searched is one."]}}